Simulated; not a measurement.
{"formula": "Sr2PdSi", "space_group": "R3m", "property": "optical response and colour of a metal", "method": {"name": "r²SCAN+rVV10", "program": "dft", "known_error": "In our tests on 21 metals, its reflectance near 633 nm missed the measured one by 4 percentage points in the median, but by 19 to 28 in copper, TiN and AuAl₂, and in an earlier test by 38 in VN."}, "notes": ["The spectrum is that of independent particles, without local fields or spin–orbit coupling. The free electrons' damping isn't calculated, but taken as 0.1 eV. The transitions between bands are smeared by 0.1 eV, and their lifetimes, which would smooth peaks and dips, are left out.", "A reflectance is a flat surface's at normal incidence, and the colour is that of its mirror reflection in daylight. They and ε are means over polarisations. The film is free-standing and has that mean ε, and the sunlight is AM1.5G. The sphere is far smaller than the wavelength, and a value for a range is a mean over photon energy.", "Local fields would change ε most for light polarised perpendicular to its layers.", "The lowest plasmon is taken as the first energy at which ε₁ rises through zero with an ε₂ under 2, or under 5 if that zero is sharp. The strongest peak of energy loss can lie far higher."], "values": {"unscreened_plasma_energy_of_free_electrons_eV": 3.14, "least_unscreened_plasma_energy_over_polarisations_eV": 1.03, "polarisation_of_plasmon_and_onset": "across c", "lowest_plasmon_eV": 3.69, "interband_onset_eV": null, "width_of_clear_window_above_plasmon_eV": 0.0, "reflectance_percent": {"450 nm": 45, "550 nm": 46, "633 nm": 64, "650 nm": 66}, "permittivity_at_633_nm": {"ε1": -6.3, "ε2": 5.8}, "interband_ε2": {"0.5 eV": 52, "0.75 eV": 40, "1 eV": 25, "1.25 eV": 15, "1.5 eV": 13, "2 eV": 5.3, "3 eV": 3.1, "5 eV": 3.3}, "plasmonic_quality_−ε1/ε2_at_633_nm": 1.1, "colour_CIELAB": {"L*": 76, "a*": 11, "b*": 8, "C*": 13}, "sunlight_absorbed_by_an_opaque_piece_percent": 41, "daylight_through_a_10_nm_film_percent": 59, "width_of_hyperbolic_range_eV": 0.17, "absorption_of_a_small_sphere_in_water_um2_per_um3": {"400 to 700 nm": 48, "700 to 1350 nm": 6.5}, "mean_interband_ε2_from_800_to_2500_nm": 29}, "structure": {"cell": {"a": 4.297, "c": 24.551}, "sites": [["Sr", "3a", 0, 0, 0], ["Sr", "3a", 0, 0, 0.1667], ["Pd", "3a", 0, 0, 0.4166], ["Si", "3a", 0, 0, 0.7501]], "relaxed_in": "r²SCAN+rVV10", "starting_structure": "a calculated one from the Alexandria database"}, "ground_state": {"method": "r²SCAN+rVV10", "program": "dft", "energy_above_hull_meV_per_atom": 48, "magnetic_order": "none"}, "notes_on_the_results": {"notes": ["The free electrons' plasma energy is 3.14 eV (3.8 across c and 1.0 along c). The plasmon is given for light polarised across c, where the crystal conducts best. With the transitions between bands, the lowest plasmon lies at 3.69 eV, where that polarisation's ε₁ rises through zero and ε₂, with the free electrons' part, is 1.8. By axis, the lowest plasmons are: 3.69 eV across c and 6.52 eV (a zero at 0.13 eV is too damped) along c.", "Up to 8 eV, the mean ε₂ of the transitions between bands has local peaks of 59 at 0.6 eV, 4.6 at 3.3 eV and 4.3 at 4.6 eV. For light polarised across c, the ε₂ of the transitions between bands is already over 1 at 0.3 eV, the lowest energy that is looked at, so no onset is given. It is over 1 at the plasmon, so no clear window, in which it would stay under 1, opens there.", "At 633 nm, by axis, ε is −7.8 + 4.9i across c and −3.4 + 7.5i along c. Depending on the polarisation, it reflects 72% across c and 49% along c, a contrast of 22 points by the unrounded values.", "Between 0.5 and 5 eV, a small sphere of it in water absorbs with its most prominent peak at 2.87 eV, where its cross-section for each volume is 80 μm² per μm³ and ε is −2.8 + 2.6i for the polarisation that absorbs most. The sphere's plasmon needs ε₁ near −3.5 and a small ε₂.", "From 1.29 eV to 1.46 eV the crystal is hyperbolic: ε₁ is negative for one polarisation and positive for another, and in both larger in size than ε₂. The loss matters least at 1.40 eV, where ε is −17 + 13i across c and 11 + 8.5i along c. Its lower end is set by the positive ε₁, and just beyond it ε is 6.4 + 6.5i along c. Its upper end is set by the positive ε₁, and just beyond it ε is 14 + 14i along c."]}, "run_times": {"this_property": ["r²SCAN+rVV10 single point with independent-particle optics (4 atoms, 500 k-points, 73 bands, k·p interpolation between the k-points): 49 s on 4 vCPUs (AMD EPYC)."]}}